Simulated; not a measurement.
{"formula": "SbNS2F6", "space_group": "C2/m", "property": "Mössbauer parameters", "of": {"nucleus": "121Sb"}, "method": {"name": "r²SCAN+rVV10", "program": "dft", "known_error": "In our tests its isomer shifts missed 16 measured ones by 0.5 mm/s on average, and its quadrupole couplings missed 83 measured ones of various elements, three of them Sb's, by 10% in the median."}, "notes": ["The parameters are for atoms at rest. Velocities are for the γ ray of 37.13 keV. The coupling is eQVzz, for the ground level's tabulated quadrupole moment Q of −543 mb (Stone, IAEA, INDC(NDS)-0833, 2021).", "The isomer shift is against InSb, from the density at the nucleus by a straight line that is fitted to the measured shifts of 16 sites. In our tests that line put InSb itself at +0.47 mm/s, and not at zero. How well it ranks similar crystals hasn't been tested.", "Spin–orbit coupling is left out, which can move the gradients at and beside Sb. In our tests it moved some heavy elements' by next to nothing, and Bi's in Bi₂Se₃ by over half.", "The remaining notes are on the crystal's structure and ground state.", "In a crystal of molecules, the gap in r²SCAN+rVV10 was typically 35 to 45% narrower than by G₀W₀ in our tests."], "values": {"sites": {"Sb": {"isomer_shift_mm_per_s": 9.91, "quadrupole_coupling_mm_per_s": 0.45, "Vzz_1e21_V_per_m2": -1.03, "asymmetry": 0.53, "Vzz_axis": "towards a neighbouring F"}}}, "structure": {"cell": {"a": 9.552, "b": 6.408, "c": 5.233, "beta": 90.51}, "sites": [["Sb", "2a", 0, 0, 0], ["N", "2d", 0, 0.5, 0.5], ["S", "4i", 0.3604, 0, 0.3705], ["F", "4i", 0.1092, 0, 0.7], ["F", "8j", 0.1181, 0.2087, 0.142]], "relaxed_in": "r²SCAN+rVV10", "starting_structure": "a calculated one from the Materials Project"}, "ground_state": {"method": "r²SCAN+rVV10", "program": "dft", "energy_above_hull_meV_per_atom": 68, "magnetic_order": "none"}, "notes_on_the_results": {"notes": ["By Löwdin's projections, Sb's valence shell holds 0.88 s and 1.48 p electrons, of which the p orbital along the axis of Vzz holds 0.49 electrons, and the two across it 0.49 each on average. These counts move charge from anions to cations, so they compare only between sites with like neighbours, and to about 0.03 electron. In our tests an imbalance of under 0.2 electron followed the gradient poorly. In a few test crystals an s electron was worth about −19 mm/s of shift, and a p electron +1."]}, "run_times": {"this_property": ["r²SCAN+rVV10 single point with electric field gradients (10 atoms, 240 k-points): 19 s on 4 vCPUs (Intel Xeon).", "r²SCAN+rVV10 single point (10 atoms, 240 k-points): 26 s on 4 vCPUs (Intel Xeon).", "Together these used 3.0 vCPU-minutes."]}}